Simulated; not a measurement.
{"conductor": "Ru (hcp)", "grain_boundary": "asymmetric 21.8° tilt boundary about [0001], (5 -8 3 0)/(1 -1 0 0)", "series": ["Asymmetric tilt boundaries about [0001] in Ru (hcp)"], "method_of_the_energies": "Plane-wave PAW DFT in our DFT code, at 0 K, without vibrations or spin–orbit coupling. The periodic cell has 284 atoms, and two boundaries about 24 Å apart, which an inversion makes alike. r²SCAN relaxed its atoms (to 0.015 eV/Å, on a coarser mesh, and without the program's test for saddles) and its third vector. The energies are single points on a mesh of 24 k-points in the whole zone, in a single layer along the normal, with a Gaussian smearing of 0.15 eV extrapolated to none, and with the search for lower electronic states on. Those in PBEsol and RPBE are on r²SCAN's structures, scaled evenly to each method's own bulk volume. The plane waves fade out smoothly around 450 eV in r²SCAN, 450 eV in PBEsol and 450 eV in RPBE. The boundary's energy is the excess over the perfect crystal, on the same k-points in the plane, so that much of their error cancels.", "method_of_the_resistance": "Landauer transmission at zero bias between two semi-infinite perfect crystals, from plane-wave PAW DFT in our DFT code, in r²SCAN, PBEsol and LAK (the meta-GGA of Lebeda, Aschebrock and Kümmel), all on one structure. The junction's potential comes from a slab of 323 atoms, with about 15 Å or more of each crystal, k-points that span 38 Å or more, a Gaussian smearing of 0.1 eV and no search for lower electronic states. Each crystal's potential comes from a bulk run of its own. The plane waves fade out smoothly around 450 eV in r²SCAN, 360 eV in PBEsol and 570 eV in LAK. The conductance per area, G, is averaged over the electrons' energies at 300 K, with the atoms at rest, and is summed over 68 inequivalent k-points in r²SCAN, on a fixed mesh of 22×6. With G₁ and G₂ the perfect crystals' ballistic conductances, the specific resistance is 1/G − (1/G₁ + 1/G₂)/2, a formula that takes the arriving electrons' directions to be randomised. 1 fΩ m² is 10⁻¹⁵ Ω m². The junction is one boundary of the periodic cell, cut midway to the next on each side, and not relaxed again. The program's second, refined self-consistent run was left out.", "structure_found_by": "Learned potentials only proposed the structures. 2 independent searches, and one more from their best, made 1,850 trials on the learned NEP89 and PET-MAD-XS, many with annealing, that varied the grains' slide and the boundary's number of atoms. The learned PET-MAD ranked the best. r²SCAN relaxed 5 candidates, and this is the lowest that ended soundly, as the relaxation's mesh ranked them. No larger repeat was tried, and the search kept the boundary to a layer about 10 Å thick.", "tests": "These tests began from our usual meshes, which have a single layer of k-points along the normal. We tested one randomly drawn high-angle boundary in each of nine conductors, in r²SCAN. Grains about 1.7 times as thick changed the energy by at most 3%. Outside MoSi2, they changed the resistance by 4% in Cu and by under 2% in the rest. In six, 18 Å of each crystal in place of 11, and a finer sum over k-points, each changed the resistance by under 1%. MoSi2's changed by 7% with a longer slab and by 2% with a finer sum. Searches twice as long, from other seeds, changed the energy by at most 1.9% for eight boundaries in elemental metals and eight in compounds, but two of their resistances by 5 and 9%. For one boundary each in CoAl, RhAl, IrAl, NiSi and NiSi2, 22 Å of each crystal in place of 15 changed the resistance by at most 0.4%, though a crystal's potential had strayed by up to 0.5 eV. On 15 ordered grain boundaries in 11 conductors, 25 Å of each crystal in the slab changed the resistance by at most 0.5%. As a second code, SIESTA with TBtrans repeated 21 of our smaller general boundaries and faults in PBEsol, on the same structures and by the same formula. Of those, 9 had guests, and all were drawn at random. Our DFT code's whole resistance differed from SIESTA's by a median 0.9%, and by at most 19%.", "lab_check": "This method missed its lab check. As a share of what measured polycrystals show for each boundary crossed, which is itself uncertain by up to twofold, the median resistance of three to five clean general boundaries was about 110% in Al, 30% in Cu and 30% in Ni. Against less certain measurements it was about 110% in Ag, 50% in Au and 90% in Mo. In Zn the search gave too few boundaries to compare. Earlier studies by this method missed too, as real boundaries in bulk metals resisted more than the calculated ones. These energies haven't been compared with measurements.", "geometry": {"chosen": "As one of a series of tilts about [0001], with unlike planes on the two sides.", "lower grain": {"plane": "(5 -8 3 0)", "along_x": "[0 0 0 -1]"}, "upper grain": {"plane": "(1 -1 0 0)", "along_x": "[0 0 0 -1]"}, "disorientation_deg": 22, "that_smallest_equivalent_rotation's_axis_from_the_boundary's_normal_deg": 90, "largest_strain_of_either_grain_in_the_plane_percent": 0.0, "r²SCAN_lattice_constants_A": [2.704, 2.704, 4.262]}, "energy_J_m2": {"r²SCAN": 2.06, "PBEsol": 2.18, "RPBE": 1.87}, "resistance": {"r²SCAN": {"specific_resistance_fOhm_m2": 0.72, "conductance_per_fOhm_m2": 0.7045, "perfect_crystal's_ballistic_conductance_per_fOhm_m2": {"lower grain": 1.46, "upper grain": 1.4}, "percent_of_channels_reflected": {"lower grain": 51.6, "upper grain": 49.8}, "percent_that_must_reflect_for_want_of_a_channel_at_the_same_wavevector_of_this_cell": {"lower grain": 6.0, "upper grain": 2.0}, "change_in_the_resistance_on_every_other_k_point_percent": 2.2}, "PBEsol": {"specific_resistance_fOhm_m2": 0.721, "conductance_per_fOhm_m2": 0.701, "perfect_crystal's_ballistic_conductance_per_fOhm_m2": {"lower grain": 1.44, "upper grain": 1.39}, "percent_of_channels_reflected": {"lower grain": 51.5, "upper grain": 49.6}, "percent_that_must_reflect_for_want_of_a_channel_at_the_same_wavevector_of_this_cell": {"lower grain": 6.0, "upper grain": 2.0}, "change_in_the_resistance_on_every_other_k_point_percent": 1.7}, "LAK": {"specific_resistance_fOhm_m2": 0.726, "conductance_per_fOhm_m2": 0.7034, "perfect_crystal's_ballistic_conductance_per_fOhm_m2": {"lower grain": 1.47, "upper grain": 1.41}, "percent_of_channels_reflected": {"lower grain": 52.0, "upper grain": 50.2}, "percent_that_must_reflect_for_want_of_a_channel_at_the_same_wavevector_of_this_cell": {"lower grain": 6.0, "upper grain": 2.0}, "change_in_the_resistance_on_every_other_k_point_percent": 2.0}}, "its_range_across_methods_as_percent_of_their_mean": 0.9, "resistivity_that_one_such_boundary_across_a_line_every_10_nm_would_add_uOhm_cm": {"r²SCAN": 7.2, "PBEsol": 7.21, "LAK": 7.26}, "resistance_over_that_of_a_wall_that_scatters_every_electron_at_random": {"r²SCAN": 1.0, "PBEsol": 1.0, "LAK": 1.0}, "copper_by_the_same_methods": {"of": "the mean of six asymmetric high-angle grain boundaries", "specific_resistance_fOhm_m2": {"r²SCAN": 0.185, "PBEsol": 0.184, "LAK": 0.19}, "this_one's_over_that": {"r²SCAN": 3.9, "PBEsol": 3.9, "LAK": 3.8}}, "another_form_of_this_boundary": {"about": "In r²SCAN, the next form, as the relaxation's mesh ranked them.", "energy_J_m2": 2.08, "specific_resistance_fOhm_m2": 0.733}, "the_boundary": {"about": "In r²SCAN, against the perfect crystal with as many atoms. An atom is disturbed if its dozen or so nearest neighbours lie, as a root mean square, over 0.26 Å from their places on either side.", "repeat's_area_A2": 80.7, "excess_volume_A3_per_A2": 0.3, "disturbed_atoms_per_nm2": 32.2, "thickness_of_their_layer_A": 6.1, "change_in_pairs_within_3.24_A_per_nm2": {"Ru–Ru": -12.4}, "shortest_distances_A": {"Ru–Ru": {"here": 2.38, "in_the_bulk": 2.64}}, "roomiest_hole's_distance_to_its_atoms_A": {"here": 2.08, "in_the_bulk": 1.89}}, "structure": {"repeat_in_the_plane_A": [[4.2623, 0.0, 0.0], [0.0, 18.9287, 0.0]], "lower_crystal": {"fills_the_heights_below_A": 0.0, "vectors_A": [[-4.2623, 0.0, 0.0], [0.0, -18.9287, 0.0], [0.0, -7.1466, 0.3345]], "atoms_A": [["Ru", 1.066, 13.81, -0.056], ["Ru", -1.066, 14.39, 1.394]]}, "atoms_between_A": [["Ru", 3.196, 5.117, 0.034], ["Ru", 1.066, 6.662, 0.264], ["Ru", 3.197, 16.904, 0.392], ["Ru", 1.065, 18.448, 0.614], ["Ru", 3.197, 9.758, 0.722], ["Ru", 1.066, 11.3, 0.956], ["Ru", 3.196, 2.602, 1.057], ["Ru", 1.065, 4.15, 1.26], ["Ru", 3.197, 14.391, 1.413], ["Ru", 1.065, 15.936, 1.622], ["Ru", 3.197, 7.244, 1.716], ["Ru", 1.065, 8.793, 1.947], ["Ru", 3.196, 0.093, 2.068], ["Ru", 1.066, 1.637, 2.288], ["Ru", 3.196, 11.882, 2.411], ["Ru", 1.065, 13.427, 2.642], ["Ru", 3.197, 4.73, 2.71], ["Ru", 1.065, 6.272, 2.933], ["Ru", 3.196, 16.516, 3.071], ["Ru", 1.065, 18.06, 3.302], ["Ru", 3.196, 9.376, 3.401], ["Ru", 1.065, 10.917, 3.642], ["Ru", 3.196, 2.214, 3.737], ["Ru", 1.065, 3.761, 3.936], ["Ru", 3.196, 14.007, 4.096], ["Ru", 1.066, 15.556, 4.297], ["Ru", 3.196, 6.858, 4.375], ["Ru", 1.065, 8.402, 4.602], ["Ru", 3.195, 18.638, 4.76], ["Ru", 1.064, 1.246, 4.97], ["Ru", 3.196, 11.497, 5.095], ["Ru", 1.065, 13.037, 5.339], ["Ru", 3.195, 4.339, 5.373], ["Ru", 1.065, 5.89, 5.602], ["Ru", 3.196, 16.143, 5.735], ["Ru", 1.064, 17.685, 5.992], ["Ru", 3.197, 8.98, 6.054], ["Ru", 1.065, 10.527, 6.306], ["Ru", 3.195, 1.815, 6.43], ["Ru", 1.064, 3.361, 6.588], ["Ru", 3.196, 13.605, 6.817], ["Ru", 1.064, 15.182, 6.941], ["Ru", 3.196, 6.454, 7.053], ["Ru", 1.065, 8.011, 7.28], ["Ru", 3.195, 18.275, 7.468], ["Ru", 1.064, 0.891, 7.715], ["Ru", 3.196, 11.097, 7.784], ["Ru", 3.195, 3.944, 8.012], ["Ru", 1.065, 12.622, 8.049], ["Ru", 1.063, 5.469, 8.229], ["Ru", 3.195, 15.785, 8.37], ["Ru", 1.064, 17.313, 8.7], ["Ru", 3.197, 8.595, 8.714], ["Ru", 1.067, 10.123, 9.013], ["Ru", 3.194, 1.478, 9.193], ["Ru", 1.062, 3.05, 9.266], ["Ru", 3.196, 13.218, 9.488], ["Ru", 1.064, 14.837, 9.506], ["Ru", 3.194, 6.012, 9.654], ["Ru", 1.067, 7.562, 9.837], ["Ru", 3.193, 17.917, 10.213], ["Ru", 1.062, 0.503, 10.438], ["Ru", 3.197, 10.664, 10.499], ["Ru", 3.194, 3.651, 10.686], ["Ru", 1.066, 12.063, 10.849], ["Ru", 3.192, 15.436, 10.96], ["Ru", 1.063, 5.256, 11.086], ["Ru", 3.204, 7.924, 11.29], ["Ru", 1.062, 16.965, 11.451], ["Ru", 1.066, 9.529, 11.591], ["Ru", 1.062, 2.756, 11.801], ["Ru", 1.06, 14.202, 11.893], ["Ru", 3.193, 1.046, 12.023], ["Ru", 3.19, 6.021, 12.838], ["Ru", 3.193, 11.942, 12.958], ["Ru", 3.192, 17.277, 13.002], ["Ru", 3.193, 9.347, 13.211], ["Ru", 3.192, 3.447, 13.261], ["Ru", 3.193, 14.526, 13.34], ["Ru", 1.061, 18.605, 13.649], ["Ru", 1.06, 7.708, 13.677], ["Ru", 1.06, 4.956, 13.797], ["Ru", 1.062, 15.959, 13.942], ["Ru", 1.063, 10.578, 13.953], ["Ru", 1.061, 2.057, 14.073], ["Ru", 1.062, 13.136, 14.094], ["Ru", 3.193, 7.694, 15.298], ["Ru", 3.192, 5.024, 15.357], ["Ru", 3.193, 18.563, 15.425], ["Ru", 3.191, 15.886, 15.492], ["Ru", 3.193, 10.508, 15.496], ["Ru", 3.193, 2.256, 15.57], ["Ru", 3.193, 13.139, 15.589], ["Ru", 1.063, 9.061, 16.115], ["Ru", 1.061, 6.379, 16.125], ["Ru", 1.061, 3.673, 16.208], ["Ru", 1.061, 17.217, 16.246], ["Ru", 1.061, 14.513, 16.289], ["Ru", 1.061, 11.79, 16.339], ["Ru", 1.061, 0.923, 16.349], ["Ru", 3.193, 9.06, 17.723], ["Ru", 3.193, 6.377, 17.734], ["Ru", 3.192, 3.672, 17.771], ["Ru", 3.192, 17.228, 17.808], ["Ru", 3.193, 14.516, 17.839], ["Ru", 3.193, 11.786, 17.865], ["Ru", 3.193, 0.957, 17.872], ["Ru", 1.061, 7.722, 18.529], ["Ru", 1.061, 5.028, 18.543], ["Ru", 1.062, 10.406, 18.576], ["Ru", 1.062, 2.323, 18.589], ["Ru", 1.061, 15.875, 18.61], ["Ru", 1.061, 13.152, 18.622], ["Ru", 1.062, 18.548, 18.636], ["Ru", 3.193, 7.721, 20.105], ["Ru", 3.193, 5.034, 20.122], ["Ru", 3.193, 10.411, 20.138], ["Ru", 3.192, 2.342, 20.15], ["Ru", 3.192, 15.855, 20.173], ["Ru", 3.193, 13.145, 20.173], ["Ru", 3.192, 18.549, 20.187], ["Ru", 1.061, 6.379, 20.892], ["Ru", 1.062, 9.063, 20.902], ["Ru", 1.062, 11.772, 20.922], ["Ru", 1.061, 3.691, 20.927], ["Ru", 1.061, 14.5, 20.943], ["Ru", 1.061, 0.986, 20.948], ["Ru", 1.062, 17.202, 20.956], ["Ru", 3.192, 6.375, 22.464], ["Ru", 3.193, 9.069, 22.471], ["Ru", 3.193, 11.776, 22.482], ["Ru", 3.192, 3.682, 22.491], ["Ru", 3.192, 14.496, 22.502], ["Ru", 3.192, 0.983, 22.507], ["Ru", 3.192, 17.204, 22.517], ["Ru", 1.061, 7.719, 23.255], ["Ru", 1.061, 13.134, 23.257], ["Ru", 1.062, 10.421, 23.259], ["Ru", 1.062, 5.031, 23.266], ["Ru", 1.061, 2.336, 23.281], ["Ru", 1.061, 18.56, 23.286], ["Ru", 1.062, 15.849, 23.29]], "upper_crystal": {"fills_the_heights_above_A": 24.052, "vectors_A": [[0.0, 2.7041, 0.0], [-4.2623, 0.0, 0.0], [0.0, -1.352, 2.3418]], "atoms_A": [["Ru", 5.324, 13.14, 23.271], ["Ru", 3.193, 13.14, 24.832]]}}, "run_times": ["r²SCAN relaxation of the bulk, in our DFT code (2 atoms): 11 s on 16 vCPUs (AMD EPYC).", "search for the boundary's low forms, on the learned potentials NEP89, PET-MAD-XS and PET-MAD, 3 runs: 2,941 to 3,357 s each on 32 vCPUs (AMD EPYC, Intel Xeon).", "r²SCAN relaxation of a form of the boundary, in our DFT code, 5 runs (282 to 286 atoms): 22 to 24 s each on one H200.", "r²SCAN single points of the grains' perfect crystals, in our DFT code, 2 runs (2 atoms): 9 to 17 s each on one H200.", "r²SCAN single point of the bicrystal, in our DFT code, 2 runs (282 to 284 atoms): 107 to 108 s each on one H200.", "PBEsol relaxation of the bulk, in our DFT code (2 atoms): 8 s on 16 vCPUs (AMD EPYC).", "PBEsol single point of the bicrystal, in our DFT code (284 atoms): 67 s on one H200.", "PBEsol single points of the grains' perfect crystals, in our DFT code (2 atoms): 13 s on one H200.", "RPBE relaxation of the bulk, in our DFT code (2 atoms): 9 s on 16 vCPUs (AMD EPYC).", "RPBE single point of the bicrystal, in our DFT code (284 atoms): 69 s on one H200.", "RPBE single points of the grains' perfect crystals, in our DFT code (2 atoms): 16 s on one H200.", "r²SCAN transmission in our DFT code, 2 runs (322 to 323 atoms): 199 to 202 s each on one H200.", "PBEsol transmission in our DFT code (323 atoms): 193 s on one H200.", "LAK transmission in our DFT code (323 atoms): 241 s on one H200."]}